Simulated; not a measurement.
{"material": "amorphous Ge₃₂Sb₂₉Te₂₉Se₁₀", "nominal_atomic_percent": {"Ge": 32.0, "Sb": 29.0, "Se": 10.0, "Te": 29.0}, "how_its_cells_were_made": "A learned potential (a NEP) cooled 6 melts of about 100 atoms (starting temperature 1200 K) at 0.7 K/ps, under 0.3 GPa, and another, PET-MAD, annealed them. VASP, in r²SCAN+rVV10 without spin, then relaxed each glass's atoms and volume at 0 K. The melts were cooled under a load, which was chosen to bring six trial glasses near their measured densities. So fast a quench leaves more disorder than a real glass has, and the composition may really crystallise or unmix.", "cell": "Number 2 of 6. One cell's values scatter about the glass's.", "atoms_in_the_cell": {"Ge": 33, "Sb": 30, "Se": 10, "Te": 30}, "structure": {"method": "A learned potential's quench, last relaxed in r²SCAN+rVV10 by our DFT code.", "cubic_cell_side_angstrom": 14.642, "positions_angstrom": {"Ge": [[8.95, 14.05, 9.71], [8.56, 4.6, 12.95], [7.29, 7.9, 1.83], [11.1, 7.11, 8.21], [2.09, 9.66, 9.6], [10.76, 2.84, 14.1], [3.62, 5.88, 8.15], [4.58, 1.58, 8.32], [4.59, 1.6, 0.49], [3.96, 12.81, 2.33], [6.29, 1.67, 4.15], [7.76, 6.19, 7.26], [5.04, 3.04, 2.45], [1.66, 6.81, 11.66], [4.62, 12.84, 9.38], [0.39, 9.68, 6.37], [8.3, 8.1, 4.02], [8.75, 2.0, 4.15], [7.72, 13.81, 6.63], [5.53, 6.49, 0.79], [5.62, 5.34, 4.5], [12.51, 7.91, 10.11], [12.2, 2.0, 2.7], [8.81, 4.25, 2.99], [14.11, 1.57, 6.05], [13.72, 11.11, 8.05], [2.64, 3.29, 3.62], [10.72, 5.51, 11.96], [10.19, 13.91, 13.05], [11.35, 6.82, 5.73], [9.05, 5.94, 5.02], [12.21, 2.86, 5.04], [14.12, 6.09, 10.7]], "Sb": [[2.85, 13.39, 12.95], [14.2, 10.34, 3.56], [11.27, 7.66, 1.34], [13.76, 1.35, 11.47], [2.4, 8.48, 0.8], [0.78, 0.25, 1.64], [12.06, 9.9, 14.27], [0.44, 13.27, 8.89], [2.95, 5.59, 0.84], [11.14, 11.91, 10.72], [5.64, 13.77, 4.88], [7.74, 2.16, 11.98], [0.13, 13.28, 11.79], [6.53, 9.78, 5.13], [10.14, 9.71, 3.01], [1.2, 5.47, 6.79], [13.56, 10.27, 10.59], [14.34, 4.13, 8.92], [11.91, 9.43, 5.19], [7.0, 4.25, 0.67], [10.65, 14.33, 7.18], [11.44, 13.15, 4.66], [2.95, 13.26, 7.26], [6.17, 10.2, 1.06], [11.09, 11.45, 7.9], [13.19, 0.74, 8.43], [10.14, 0.22, 2.73], [7.61, 4.49, 9.44], [8.75, 10.47, 11.57], [9.96, 2.71, 6.42]], "Se": [[2.78, 0.12, 3.28], [0.29, 7.77, 7.88], [5.49, 6.92, 6.72], [8.97, 7.31, 0.16], [10.86, 7.91, 11.88], [11.03, 3.98, 1.78], [5.4, 3.07, 13.37], [3.46, 7.55, 10.02], [2.89, 5.21, 12.8], [5.59, 3.25, 5.9]], "Te": [[3.99, 11.02, 11.12], [4.64, 3.98, 9.66], [13.27, 5.26, 4.83], [8.67, 1.14, 14.52], [14.17, 13.94, 4.69], [7.17, 6.34, 11.49], [13.13, 4.83, 12.81], [1.85, 11.97, 0.66], [9.45, 11.03, 14.27], [5.26, 8.45, 13.62], [0.06, 7.9, 2.37], [4.4, 9.51, 3.26], [6.86, 11.87, 8.31], [0.3, 3.1, 2.3], [1.97, 2.4, 6.12], [2.17, 1.45, 14.05], [8.83, 8.43, 8.17], [1.49, 2.62, 10.46], [12.73, 0.97, 14.37], [7.7, 12.05, 3.74], [2.98, 10.41, 7.08], [12.61, 11.86, 1.58], [3.01, 5.95, 4.03], [4.57, 0.38, 10.81], [10.42, 1.34, 11.01], [10.66, 4.73, 9.35], [1.03, 8.92, 13.0], [7.36, 1.24, 8.32], [5.6, 13.87, 0.38], [7.67, 13.15, 11.95]]}}, "density": {"method": "The volume that VASP's r²SCAN+rVV10 gave after the learned potential's quench.", "known_error": "It was about 4% under the measured density in 32 chalcogenide glasses and films.", "g_per_cm3": 5.64}, "thermal_conductivity": {"method": "Calculated by the harmonic theory of Allen and Feldman, in r²SCAN+rVV10 without spin, by our plane-wave PAW DFT code. That relaxed the cell's atoms again at its volume, to 0.003 eV/Å, and found its force constants by perturbation theory, at 300 eV and Γ. They were interpolated to 4×4×4 wavevectors. The long-ranged forces of the Born charges are left out in this cell, where the filled and empty levels at that k-point, which may be a defect's, lie within 0.5 eV, and the levels there are smeared by 0.05 eV. A mode's diffusivity sums its couplings to the others by the heat flux, and we gave that sum's delta function a Gaussian's standard deviation of 0.32 meV, which is four spacings of the lower half of the modes. The modes have Bose–Einstein statistics, and the structure is frozen at every temperature. Anharmonicity, the long free paths of sound waves, any electrons' heat and a film's interfaces are left out.", "known_error": "It usually reads low, and it failed its check on changes. For about 35 chalcogenide glasses and films at room temperature, it gave a median of about 0.75 of the measured value, and 0.6 to 1.15 for eight in ten. Most bulk selenides read about 0.7, as did Ge₂Sb₂Te₅, the best-measured film, while one laboratory's films and two Te-rich glasses mostly read high. It followed the changes among bulk Ge–Ga–Se glasses, but among like tellurides it did worse than assuming none. Other temperatures are unchecked, and many such glasses soften or crystallise below 600 K.", "at_300_k_w_per_m_k": 0.165, "along_x_y_and_z_at_300_k_w_per_m_k": [0.171, 0.15, 0.174], "by_temperature_w_per_m_k": {"100 K": 0.153, "150 K": 0.16, "200 K": 0.163, "250 K": 0.164, "300 K": 0.165, "400 K": 0.166, "500 K": 0.166, "600 K": 0.166}}, "run_times": ["r²SCAN+rVV10 relaxation, perturbation theory and Allen–Feldman sums in our DFT code (103 atoms): 1,186 s on 16 vCPUs (AMD EPYC)."]}